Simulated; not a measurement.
{"material": "amorphous La₀.₆Tm₀.₄O₁.₅ on 4H-SiC", "family": "amorphous insulators on GaN and silicon carbide", "design": {"channel": "4H-SiC", "host": "La", "guest": "Tm", "share": 0.4, "nitrogen": 0}, "what": "one cell of amorphous La₀.₆Tm₀.₄O₁.₅", "formula": "La23Tm15O57", "method": "Quenched from the melt with the learned potential PET-MAD, which also gave the vibrations, and relaxed with its cell in r²SCAN (our DFT code). The gap with vibrations is from one snapshot, so its difference from the gap at rest is noisy. A gap is at Γ. It passes over one filled level for every 20 anions, and up to as many empty ones that are spread over fewer than ten atoms. The optical permittivity is from r²SCAN in VASP.", "check_against_measurements": {"summary": "Barriers for holes were compared with 18 photoemission values from three groups, mostly of simple oxides on GaN. A change of insulator within one group's values was 0.63 eV off, against 1.03 eV for predicting no change, but among the metal oxides alone it was hardly better than predicting no change. Barriers for electrons failed the same check (1.6 eV off, no better than no change), and oxynitrides, the interface's own dipole and the other properties are unchecked.", "properties": {"barrier for holes": {"bar": "missed, with an error in a change of 0.63 eV, where 0.5 was allowed and predicting no change gives 1.03", "least_change_taken_as_resolved": "0.65 eV"}}, "failed": {"barrier for electrons": "an error in a change of 1.63 eV, against a bar of 0.50 and 1.60 for predicting no change"}}, "known_limit": "Against 12 measured cases on GaN and SiC, ten of this method's conduction edges were within about 0.8 eV, as often high as low. MgO's was about 3 eV too low, and that of an oxide of Al and Ti 1.5 eV too high. So a change in the barrier for electrons between insulators was no better than predicting none. Where our DFT code holds a lanthanide's 4f shell in the core, it uses pslibrary's PAW files with an added f projector. That projector was set by agreement with VASP, so a repeat in VASP isn't wholly independent.", "caveats": ["The learned potential treated Tm as Lu. DFT has Tm with its 4f shell in the core, so the edges leave out any 4f levels.", "By our own rule, a cell is partly crystallised if its cations' strongest Bragg peak is over half a perfect crystal's. Glassy ones have 0.15 to 0.4 of it, and some lie between.", "The hybrid's gaps of these glasses can miss those of real films by about 2 eV either way. Silica's is 9.9 eV against a measured 8.9 (Afanas'ev and Stesmans, 2000), and MgO's barriers on GaN are 2.3 eV for holes and 0.1 for electrons, against a measured 1.2 and 2.8 (Supardan and colleagues, 2019)."], "quench_ps": 14.4, "partly_crystallised": false, "density_g_cm3": 7.397, "optical_permittivity_zz": 4.164, "gap_ev": {"r2scan": 3.93, "hse06": 4.904, "dielectric_dependent_pbe0": 5.555, "dielectric_dependent_pbe0_with_vibrations": 5.405}, "cations": {"La": {"anions_around": 6.826, "median_bond_angstrom": 2.503}, "Tm": {"anions_around": 6.2, "median_bond_angstrom": 2.242}}, "largest_force_left_ev_angstrom": 0.012, "structure_from_learned_potential": {"lattice_angstrom": [[11.422, 0.0, 0.0], [0.0, 11.422, 0.0], [0.0, 0.0, 11.422]], "sites_fractional": [["O", 0.6735, 0.5072, 0.0035], ["La", 0.7646, 0.6331, 0.8748], ["Tm", 0.9744, 0.9751, 0.2215], ["O", 0.8814, 0.991, 0.386], ["La", 0.9706, 0.4136, 0.7928], ["La", 0.3384, 0.8712, 0.5763], ["O", 0.7727, 0.7608, 0.5803], ["O", 0.0112, 0.7964, 0.492], ["O", 0.6685, 0.1699, 0.4161], ["O", 0.6301, 0.5574, 0.5049], ["La", 0.6386, 0.3456, 0.8795], ["O", 0.0172, 0.7473, 0.8936], ["Tm", 0.4548, 0.7712, 0.9217], ["O", 0.4112, 0.8838, 0.7696], ["Tm", 0.165, 0.8797, 0.8669], ["La", 0.0021, 0.3873, 0.3839], ["La", 0.8321, 0.093, 0.8411], ["O", 0.1608, 0.5255, 0.8329], ["La", 0.6299, 0.3887, 0.3827], ["O", 0.4494, 0.2459, 0.9797], ["Tm", 0.9102, 0.8623, 0.9944], ["La", 0.2274, 0.1379, 0.3488], ["O", 0.5469, 0.9243, 0.9636], ["O", 0.162, 0.8183, 0.6913], ["O", 0.1951, 0.6859, 0.2147], ["O", 0.2994, 0.482, 0.0647], ["O", 0.0892, 0.3031, 0.9399], ["O", 0.1484, 0.5506, 0.4304], ["Tm", 0.8224, 0.8099, 0.4027], ["O", 0.1319, 0.9465, 0.3212], ["La", 0.6207, 0.8621, 0.6878], ["O", 0.0316, 0.1824, 0.4677], ["O", 0.1651, 0.3756, 0.6261], ["O", 0.2734, 0.7731, 0.973], ["O", 0.087, 0.9155, 0.076], ["O", 0.7693, 0.7432, 0.0512], ["O", 0.5166, 0.9927, 0.5578], ["O", 0.8283, 0.3774, 0.498], ["Tm", 0.6439, 0.875, 0.1182], ["La", 0.519, 0.692, 0.3757], ["La", 0.3059, 0.3803, 0.8688], ["La", 0.5082, 0.5176, 0.1154], ["O", 0.2365, 0.0526, 0.8599], ["O", 0.4934, 0.7371, 0.113], ["O", 0.8412, 0.3656, 0.2338], ["Tm", 0.4548, 0.1878, 0.1634], ["O", 0.4792, 0.3797, 0.5385], ["La", 0.1515, 0.6095, 0.6468], ["Tm", 0.8048, 0.5566, 0.5613], ["O", 0.0486, 0.4847, 0.1908], ["O", 0.9291, 0.23, 0.7248], ["O", 0.4789, 0.4536, 0.8167], ["O", 0.9954, 0.1676, 0.1722], ["O", 0.4013, 0.877, 0.3579], ["O", 0.4025, 0.5156, 0.327], ["Tm", 0.5466, 0.0083, 0.3699], ["La", 0.4997, 0.1922, 0.5933], ["O", 0.2204, 0.0462, 0.544], ["O", 0.811, 0.2502, 0.9883], ["O", 0.6319, 0.1514, 0.7592], ["La", 0.2856, 0.8622, 0.1787], ["O", 0.8137, 0.9898, 0.0995], ["O", 0.5813, 0.3206, 0.1896], ["O", 0.9269, 0.785, 0.2366], ["Tm", 0.3065, 0.433, 0.4904], ["La", 0.1466, 0.1792, 0.6798], ["Tm", 0.0457, 0.9798, 0.4889], ["O", 0.5782, 0.6894, 0.8024], ["Tm", 0.2368, 0.5003, 0.2415], ["O", 0.2926, 0.0852, 0.1496], ["O", 0.734, 0.4732, 0.7431], ["O", 0.9254, 0.5068, 0.9776], ["Tm", 0.5197, 0.5615, 0.6601], ["O", 0.9263, 0.0068, 0.6335], ["La", 0.4399, 0.072, 0.8656], ["O", 0.6577, 0.8492, 0.3191], ["Tm", 0.9593, 0.3474, 0.08], ["O", 0.3505, 0.2154, 0.7257], ["O", 0.6438, 0.5647, 0.2605], ["O", 0.4262, 0.1598, 0.3593], ["O", 0.2141, 0.3393, 0.3419], ["La", 0.8369, 0.1691, 0.5351], ["La", 0.1327, 0.1186, 0.0203], ["Tm", 0.058, 0.6941, 0.3453], ["La", 0.9401, 0.8139, 0.6988], ["O", 0.0012, 0.9977, 0.8805], ["La", 0.8222, 0.5822, 0.1793], ["O", 0.504, 0.7455, 0.5719], ["O", 0.9447, 0.5923, 0.6858], ["O", 0.8885, 0.6055, 0.3894], ["O", 0.3414, 0.5769, 0.606], ["La", 0.7553, 0.1796, 0.1831], ["O", 0.5793, 0.0535, 0.1836], ["La", 0.1228, 0.6134, 0.0097], ["O", 0.793, 0.87, 0.8327]]}, "structure_after_r2scan": {"lattice_angstrom": [[11.468, 0.132, -0.116], [0.132, 11.549, 0.112], [-0.116, 0.112, 11.26]], "sites_fractional": [["O", 0.6887, 0.5053, 0.0083], ["La", 0.7673, 0.6284, 0.8756], ["Tm", 0.98, 0.9797, 0.2234], ["O", 0.8833, 0.989, 0.385], ["La", 0.9717, 0.4089, 0.7953], ["La", 0.3365, 0.8759, 0.5617], ["O", 0.7627, 0.7611, 0.5739], ["O", 0.0034, 0.7888, 0.488], ["O", 0.6591, 0.17, 0.4211], ["O", 0.6235, 0.5598, 0.5032], ["La", 0.6391, 0.345, 0.8873], ["O", 0.0311, 0.7537, 0.8852], ["Tm", 0.4524, 0.7734, 0.9198], ["O", 0.382, 0.8811, 0.7722], ["Tm", 0.1787, 0.8839, 0.8474], ["La", 0.0054, 0.3911, 0.4046], ["La", 0.8313, 0.0889, 0.8436], ["O", 0.1514, 0.5256, 0.8393], ["La", 0.6187, 0.396, 0.3762], ["O", 0.4446, 0.2328, 0.9624], ["Tm", 0.9215, 0.8574, 0.9981], ["La", 0.2216, 0.1396, 0.3425], ["O", 0.5473, 0.9267, 0.9476], ["O", 0.1502, 0.838, 0.6658], ["O", 0.2052, 0.6821, 0.223], ["O", 0.2973, 0.4774, 0.0729], ["O", 0.0936, 0.303, 0.9429], ["O", 0.1689, 0.5577, 0.4489], ["Tm", 0.8266, 0.8109, 0.3962], ["O", 0.1364, 0.9424, 0.3296], ["La", 0.618, 0.8526, 0.6856], ["O", 0.0301, 0.1801, 0.4703], ["O", 0.1145, 0.3844, 0.6282], ["O", 0.2731, 0.772, 0.9726], ["O", 0.0915, 0.9157, 0.0815], ["O", 0.7745, 0.7451, 0.0471], ["O", 0.5164, 0.9874, 0.5583], ["O", 0.8241, 0.3782, 0.503], ["Tm", 0.6493, 0.8787, 0.1092], ["La", 0.5246, 0.6932, 0.3675], ["La", 0.3056, 0.3911, 0.8662], ["La", 0.5089, 0.5249, 0.1023], ["O", 0.2377, 0.0656, 0.8408], ["O", 0.5008, 0.7448, 0.1102], ["O", 0.8497, 0.3564, 0.238], ["Tm", 0.4535, 0.1861, 0.1534], ["O", 0.4829, 0.3835, 0.5404], ["La", 0.1442, 0.6164, 0.6539], ["Tm", 0.798, 0.5549, 0.5613], ["O", 0.0548, 0.4888, 0.2091], ["O", 0.9223, 0.2259, 0.7278], ["O", 0.4821, 0.4712, 0.8636], ["O", 0.0188, 0.1663, 0.1782], ["O", 0.4061, 0.8803, 0.3536], ["O", 0.4294, 0.5179, 0.3054], ["Tm", 0.5484, 0.0065, 0.3632], ["La", 0.5035, 0.1921, 0.5779], ["O", 0.2236, 0.0518, 0.5409], ["O", 0.8187, 0.2529, 0.9905], ["O", 0.6258, 0.1574, 0.7556], ["La", 0.2815, 0.8617, 0.1779], ["O", 0.8217, 0.9943, 0.0885], ["O", 0.5827, 0.3176, 0.172], ["O", 0.9325, 0.7863, 0.2309], ["Tm", 0.2926, 0.4028, 0.5425], ["La", 0.1333, 0.1776, 0.6761], ["Tm", 0.0525, 0.9671, 0.4993], ["O", 0.5771, 0.6919, 0.8033], ["Tm", 0.2512, 0.4968, 0.2615], ["O", 0.2929, 0.0822, 0.143], ["O", 0.7102, 0.4797, 0.7397], ["O", 0.934, 0.5085, 0.9862], ["Tm", 0.519, 0.5565, 0.6689], ["O", 0.9223, 0.0052, 0.6332], ["La", 0.443, 0.0717, 0.8466], ["O", 0.6585, 0.851, 0.3104], ["Tm", 0.9737, 0.3481, 0.0919], ["O", 0.3272, 0.2566, 0.6782], ["O", 0.6523, 0.5657, 0.2568], ["O", 0.4243, 0.1563, 0.35], ["O", 0.2201, 0.3399, 0.3692], ["La", 0.837, 0.168, 0.5316], ["La", 0.1332, 0.114, 0.0098], ["Tm", 0.0599, 0.6852, 0.3442], ["La", 0.9326, 0.8127, 0.6987], ["O", 0.007, 0.9955, 0.8765], ["La", 0.8263, 0.5791, 0.178], ["O", 0.4809, 0.7298, 0.5754], ["O", 0.9339, 0.5922, 0.6946], ["O", 0.8929, 0.6001, 0.3933], ["O", 0.3293, 0.5334, 0.6674], ["La", 0.7568, 0.1851, 0.1796], ["O", 0.5833, 0.0554, 0.1754], ["La", 0.1285, 0.6143, 0.0165], ["O", 0.7915, 0.8716, 0.8294]]}, "run_times": ["r²SCAN and HSE06 on the channel's crystal in our DFT code (8 atoms): 8 s on 16 vCPUs (Intel Xeon).", "melt, quench and vibrations of the glass with PET-MAD, 6 runs (95 atoms): 952 to 1,703 s each on 4 vCPUs (AMD EPYC, Intel Xeon).", "r²SCAN relaxation of the glass in our DFT code, 6 runs (95 atoms): 260 to 1,126 s each on 16 vCPUs (Intel Xeon).", "levels of the glass in our DFT code, once with HSE06 and twice with dielectric-dependent PBE0, 6 runs (95 atoms): 362 to 819 s each on 16 vCPUs (Intel Xeon).", "melt and quench of the insulator on the channel with PET-MAD, 10 runs (265 atoms): 527 to 1,507 s each on 16 vCPUs (AMD EPYC, Intel Xeon).", "r²SCAN relaxation of the stack in our DFT code, 10 runs (361 atoms): 283 to 789 s each on 16 vCPUs (Intel Xeon)."]}